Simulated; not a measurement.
{"formula": "Co3Ni", "space_group": "Pmm2", "property": "orbital make-up of the electronic states", "method": {"name": "r²SCAN, with Löwdin's projections of the states", "program": "our DFT code", "known_error": "In our tests on 61 crystals, our DFT code and VASP agreed within 0.05 eV on a centre and 1 point on a share nine times in ten, but another choice of orbitals often changes a share by 10 to 60% of itself, and typically moves a centre by 0.1 eV, or by 0.3 for an early metal's d and 0.7 for a metal's p."}, "notes": ["Our DFT code projects the states on free atoms' orbitals, made orthogonal by Löwdin's method, and our own script averages over energy, so counts and shares are approximate.", "A shell's centre is the mean energy of the middle 80% of its filled states, over all its element's atoms, and its marks are the means around their 10% and 90% points. Its count includes its share of the bonds, so a formally empty shell has one too.", "Energies are from the Fermi level, and states are counted down to −12 eV. A shell may have gaps between its marks, so its centre is a mean and needn't be a level. Weight in a distant band can pull a mark far out, and the centre too.", "Densities of states are of both spins, and are converged to about 5%, except beside narrow peaks and in dips. Those at the Fermi level are averaged over about 0.1 eV, so beside a steep edge they take in its tail.", "The rest of the states lies in shells that aren't named, such as most elements' outer s, or in no orbital, as between the atoms. Most metals' empty p shells aren't projected on, so their neighbours' counts and shares take in part of that weight.", "The remaining notes are on the crystal's structure and ground state.", "r²SCAN puts the magnetic metals Cr, Fe and Co too low in energy beside many of their compounds, so one that has been made can seem unstable, most of all where that element is among its competing phases.", "r²SCAN can give a metal moments that are too large, or that the real one lacks, and can choose the wrong order."], "caution": "The crystal's structure or ground state is in some doubt; see the notes after the results.", "values": {"filled_shells": {"Co 3d": {"electrons_per_atom": 7.8, "centre_eV": -2.8, "lower_mark_eV": -5.0, "upper_mark_eV": -0.9}, "Ni 3d": {"electrons_per_atom": 8.8, "centre_eV": -2.48, "lower_mark_eV": -4.5, "upper_mark_eV": -1.0}}, "states_at_the_fermi_level_per_eV_per_atom": 0.79, "mean_states_per_eV_per_atom_in_ranges_from_the_fermi_level": {"−1.5 to 0 eV": 1.34, "−0.3 to 0 eV": 0.8, "0 to 0.3 eV": 0.68, "0 to 1.5 eV": 1.08}, "shares_at_the_fermi_level_percent": {"Co 3d": 70, "Ni 3d": 19, "the rest": 11}, "states_at_the_fermi_level_per_eV_per_atom_of_its_element": {"Co 3d": 0.74, "Ni 3d": 0.59}}, "structure": {"cell": {"a": 2.459, "b": 4.004, "c": 4.307}, "sites": [["Co", "1a", 0, 0, 0], ["Co", "1b", 0, 0.5, 0.328], ["Co", "1c", 0.5, 0, 0.5003], ["Ni", "1d", 0.5, 0.5, 0.8305]], "relaxed_in": "r²SCAN", "starting_structure": "a calculated one from the Alexandria database"}, "ground_state": {"method": "r²SCAN", "program": "our DFT code", "energy_above_hull_meV_per_atom": 22, "magnetic_order": "ferromagnetic"}, "notes_on_the_results": {"notes": ["Within 1.5 eV of the Fermi level the density of states, per eV and atom and averaged over about 0.1 eV, is highest (3.25) at the lower end of that range. Within 1.5 eV of the Fermi level it is lowest (0.50) at the upper end of that range.", "The remaining notes are on the crystal's structure and ground state.", "The crystal lies 22 meV per atom above another structure of this formula, one from the Materials Project in space group P6_3/mmc."]}, "run_times": {"this_property": ["Our DFT code, r²SCAN single point with density of states (4 atoms, 1,008 k-points, 6,480-point k-mesh for the density of states, spin-polarised): 38 s on 16 vCPUs (AMD EPYC)."]}}